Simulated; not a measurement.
{"formula": "C16H6O8Zn2", "space_group": "C2/c", "property": "surface energy and band edges", "of": {"face": "(1 1 0)", "termination": "O, with O at 0.46 Å and H at 0.61 Å beneath it as cut"}, "method": {"name": "r²SCAN+rVV10 on a slab, with HSE06 for the band edges that are marked so", "program": "dft", "known_error": "In our tests on ten faces, ionisation energies were on average 0.4 eV off in HSE06 and 0.8 in r²SCAN, and up to 1.1 and 1.7 too low (MgO), and seven faces' affinities 0.3 and 0.4 eV off on average, and up to 0.9 and 1.2; the surface energy is untested."}, "notes": ["The band edges are the crystal's own, and leave out the face's states in the gap.", "The cut breaks 4.9 Zn–O (1.90 to 1.92 Å) bonds per nm², for the two new faces together.", "The slab is bare and stoichiometric. A learned potential (PET-OMat) chose its cut and starting positions, from which r²SCAN+rVV10 relaxed it, with its middle held. A reconstruction may have been missed.", "The remaining notes are on the crystal's structure and ground state.", "The gap in r²SCAN+rVV10 is typically 20 to 30% too narrow, by our tests."], "caution": "Some of these results are doubtful; see the notes after them.", "values": {"surface_energy_J_per_m2": 0.53, "ionisation_energy_eV": 6.32, "electron_affinity_eV": 3.08, "ionisation_energy_hse06_eV": 6.7, "electron_affinity_hse06_eV": 2.73, "gap_at_face_eV": 3.12, "empty_surface_states_below_conduction_bottom_eV": 0.11, "tensile_surface_stress_averaged_over_directions_N_per_m": -0.4, "outer_atoms_move_out_from_slab_middle_A": {"O": -0.57}}, "structure": {"cell": {"a": 12.025, "b": 14.711, "c": 8.673, "beta": 107.58}, "sites": [["Zn", "8f", 0.1385, 0.0391, 0.3961], ["H", "8f", 0.146, 0.2286, 0.9645], ["H", "8f", 0.1487, 0.3973, 0.9616], ["H", "8f", 0.1862, 0.3101, 0.3112], ["C", "4e", 0, 0.1987, 0.25], ["C", "4e", 0, 0.2994, 0.25], ["C", "4e", 0, 0.4909, 0.25], ["C", "4e", 0, 0.5912, 0.25], ["C", "4e", 0, 0.7818, 0.25], ["C", "4e", 0, 0.8829, 0.25], ["C", "8f", 0.083, 0.2662, 0.8699], ["C", "8f", 0.0842, 0.3603, 0.8682], ["C", "8f", 0.1037, 0.4412, 0.2747], ["C", "8f", 0.1045, 0.3469, 0.285], ["C", "8f", 0.2145, 0.4822, 0.2643], ["O", "8f", 0.0626, 0.0775, 0.8757], ["O", "8f", 0.0939, 0.16, 0.327], ["O", "8f", 0.1884, 0.0368, 0.6343], ["O", "8f", 0.2074, 0.4725, 0.6381]], "relaxed_in": "r²SCAN+rVV10", "starting_structure": "a measured one from the Crystallography Open Database", "slab": {"atoms": 192, "thickness_A": 27.1, "surface_cell": {"a": 8.67, "b": 9.5, "gamma": 79.0}}}, "ground_state": {"method": "r²SCAN+rVV10", "program": "dft", "energy_above_hull_meV_per_atom": 199, "magnetic_order": "none"}, "notes_on_the_results": {"notes": ["Relaxing moves O atoms by up to 1.5 Å, so the values are of a face that has rearranged, and may no longer end as it was cut.", "The surface energy isn't converged with thickness: a thinner slab gives 0.65 J/m².", "The gap at the face isn't converged with thickness: a thinner slab's is at most 2.82 eV."]}, "run_times": {"this_property": ["The learned potential PET-OMat, first guess at the structure, which DFT may not use (64 atoms): 19 s on 4 vCPUs (Intel Xeon).", "The learned potential PET-OMat, screening and relaxations of candidate slabs, 5 runs: from 14 s (at most 128 atoms) to 17 min (at most 200 atoms, 7 faces) on 16 vCPUs, summing to 44 min.", "r²SCAN+rVV10 relaxation in a fixed cell, 6 runs (4 k-points, cell with vacuum): from 50 s (128 atoms, 9 steps) to 6.8 min (320 atoms, 9 steps) on 16 vCPUs, summing to 19 min.", "r²SCAN+rVV10 single point, 12 runs: from 11 s (64 atoms, 3×3×3 k-mesh) to 3.6 min (320 atoms, 4 k-points, cell with vacuum) on 16 vCPUs (Intel Xeon), summing to 12 min.", "r²SCAN+rVV10 single point with band energies, 5 runs: from 11 s (64 atoms, 12 k-points, bands at 1 k-point) to 5.2 min (320 atoms, 4 k-points, bands at 12 k-points, cell with vacuum) on 16 vCPUs (Intel Xeon), summing to 12 min.", "HSE06 single point with band energies (64 atoms, 12 k-points, bands at 1 k-point): 38 s on 32 vCPUs (Intel Xeon).", "HSE06 single point, 3 runs (cell with vacuum): from 2.6 min (192 atoms, 1 k-point) to 4.3 min (128 atoms, 4 k-points) on 16 vCPUs (Intel Xeon), summing to 10 min.", "Together these used 27 vCPU-hours.", "These runs were for 3 cuts of its faces together."]}}